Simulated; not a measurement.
{"formula": "K2GeSe3", "space_group": "P-1", "property": "lattice thermal conductivity", "of": {"temperature_K": 600}, "method": {"name": "the phonons' Boltzmann equation with three-phonon, four-phonon and isotope scattering, and wave-like tunnelling between branches, on forces from r²SCAN+rVV10", "program": "The DFT code, phono3py 4.13 and FourPhonon 1.3, with our own scripts for the force constants", "known_error": "In our tests near 300 K, some in PBEsol, crystals that were too anharmonic for this method or had imaginary modes came out at 0.3 to 4 times the measured value."}, "notes": ["The crystal is taken as perfectly ordered, and any mixing of its elements on one kind of site, as in a solid solution, would usually lower the conductivity, and greatly if their masses differ widely.", "An element's sites are numbered in the order in which the structure lists them.", "Wavevectors q are in the reciprocal axes of the conventional cell.", "The remaining notes are on the crystal's structure and ground state.", "The gap in r²SCAN+rVV10 is typically 20 to 30% too narrow, by our tests."], "caution": "Some of these results are doubtful; see the notes after them.", "values": {"conductivity_W_per_m_K": null}, "structure": {"cell": {"a": 6.811, "b": 7.371, "c": 8.497, "alpha": 74.47, "beta": 72.64, "gamma": 66.77}, "sites": [["K", "2i", 0.1004, 0.2023, 0.1176], ["K", "2i", 0.3563, 0.5368, 0.3146], ["Ge", "2i", 0.3594, 0.0596, 0.6872], ["Se", "2i", 0.1564, 0.3874, 0.716], ["Se", "2i", 0.2761, 0.9552, 0.4705], ["Se", "2i", 0.3708, 0.8132, 0.921]], "relaxed_in": "r²SCAN+rVV10", "starting_structure": "a calculated one from the Materials Project"}, "ground_state": {"method": "r²SCAN+rVV10", "program": "dft", "energy_above_hull_meV_per_atom": 0, "magnetic_order": "none"}, "notes_on_the_results": {"notes": ["The conductivity isn't settled, since in displacements as large as thermal motion's at 600 K the cubic forces are 31.4% of the harmonic ones, and we trust force constants of the lattice at rest only up to 30%. The fitted force constants give no imaginary phonon.", "Its phonons' widths are on average 12.7% of their frequencies, where we trust this perturbation theory only up to 8%. Without four-phonon scattering, whose calculated rates are unsure once they are so high, the mean width would be 7.9%. The solution itself came to 0.40 W/(m K), as a mean over directions. That and the figures below may be far off, and count as no values. In our tests, crystals that were too anharmonic mostly came out at 0.4 to 0.9 times their measured conductivities, but CuI at 4 times. The force constants were fitted to the forces in 142 randomly displaced supercells, with Born charges found by perturbation theory with r²SCAN.", "By direction, the solution came to 0.37 W/(m K) along a, 0.39 along b and 0.43 along c, and its principal values are 0.32, 0.37 and 0.51. The lowest lies 34° from the normal to a and c.", "The heat capacity is 1.33 MJ/(m³ K). In displacements as large as classical thermal motion's, the cubic forces are 31% of the harmonic ones. The strongest bonds set that figure, which says little of a loosely held atom. Over all the modes, most of which carry little heat, the phonons' widths are on average 12.7% of their frequencies, and would be 7.9% without four-phonon scattering. Four-phonon collisions make 25% of the scattering of those that carry the heat.", "Half of the heat is carried by phonons below 25 cm⁻¹, and nine tenths below 100, in a spectrum that reaches 333 and whose widest gap runs from 154 to 190. Half is carried by free paths of over 4.4 nm, in modes that hold 1.0% of the heat capacity. Half is carried by phonons that are faster than 1.4 km/s, and half by those that live longer than 2.5 ps. These medians follow whichever modes still carry the heat, so more scattering can raise them.", "By frequency, in steps of 50 cm⁻¹ from zero, the shares of the heat are 80, 10, 4, 0, 0 and 4%, with 1% above 300. By branch, counted from the lowest at each wavevector, the first 6 carry 32, 25, 18, 3, 3 and 2%, and the other 30 together 18%.", "These are the 8 modes with the largest shares of the heat on this mesh of 729 wavevectors, each with its number of equivalent wavevectors, its frequency, speed and lifetime, and their joint share: branch 1 at q = (0, 1/9, 0), ×2, 7 cm⁻¹, 1.4 km/s, 48 ps, 2.2%; branch 1 at q = (0, 0, 1/9), ×2, 6 cm⁻¹, 1.4 km/s, 46 ps, 2.0%; branch 3 at q = (0, 1/9, 0), ×2, 17 cm⁻¹, 3.3 km/s, 7.2 ps, 2.0%; branch 2 at q = (0, 0, 1/9), ×2, 8 cm⁻¹, 2.4 km/s, 15 ps, 1.8%; branch 1 at q = (1/9, 0, 0), ×2, 8 cm⁻¹, 1.2 km/s, 34 ps, 1.4%; branch 2 at q = (1/9, 0, 0), ×2, 11 cm⁻¹, 2.5 km/s, 8.1 ps, 1.4%; branch 1 at q = (1/9, 1/9, 1/9), ×2, 10 cm⁻¹, 1.5 km/s, 21 ps, 1.3%; branch 3 at q = (1/9, 0, 0), ×2, 20 cm⁻¹, 3.2 km/s, 4.3 ps, 1.2%. The modes nearest Γ also stand for the longer waves that the mesh misses, so their shares, and those of the lowest frequencies, depend on the mesh. The four-phonon rates are sampled at random, so the lifetime and share of a mode that is scattered mostly that way can be far off.", "It would be 22% higher without four-phonon scattering, 1% higher with one isotope of each element, and the same by relaxation times, which treat every collision as resisting the flow. Tunnelling between modes gives 43% of it, or 0.17 W/(m K), which is left out of the shares of the heat above. Our own correction for the longest sound waves, which phono3py's mesh samples poorly, gives 7% of the conductivity. In grains of 100 nm, whose walls scatter every phonon, it is 0.38 W/(m K), or 95% as much. That includes 0.17 W/(m K) of tunnelling, which was calculated again with the walls' scattering added to the modes' widths. Of the heat in those grains, tunnelling aside, half is carried below 27 cm⁻¹ and nine tenths below 109, and the lowest three branches carry 71%. With tunnelling, the conductivity within such a grain is 0.35 W/(m K) along a, 0.36 along b and 0.40 along c. Tunnelling isn't calculated again for the mean values without four-phonon scattering and with one isotope of each element, but is held at 0.17 W/(m K).", "By the fitted force constants, the lowest optical mode at Γ is 39 cm⁻¹, with 67% of its kinetic energy on Se (49% on Se3 and 12% on Se2) and 26% on K (25% on K1); and the lowest mode of the waves that double the cell, at q = (1/2, 0, 1/2), is 24 cm⁻¹, with 65% of its kinetic energy on Se (27% on Se2 and 23% on Se1), 21% on Ge and 14% on K. Under 40 cm⁻¹ the fit can be off by tens of cm⁻¹, and can hide a weak instability. A mode can be low because its atoms are heavy, so these shares needn't show which atom is held most loosely.", "At 600 K its phonons are strongly damped. Heat then also shifts their frequencies, which is left out, and can change the value by a third or more.", "A separate calculation of its harmonic spectrum, by frozen waves, found no imaginary mode at its own wavevectors."]}, "run_times": {"this_property": ["Drawing of randomly displaced supercells: 2 s on 4 vCPUs (Intel Xeon).", "r²SCAN+rVV10 single point, 146 runs: from 6 s (36 atoms, 6 k-points) to 43 s (60 atoms, 12 k-points) on 16 vCPUs, summing to 34 min.", "r²SCAN DFPT permittivity and Born charges with their ground state (12 atoms, 48 k-points, further k-points of its own for the field's response): 35 s on 16 vCPUs (Intel Xeon).", "phono3py and FourPhonon, phonon Boltzmann transport with three-phonon scattering and randomly sampled four-phonon processes, after a fit of force constants to given forces (12 atoms, 729 three-phonon q-points): 7.6 min on 16 vCPUs (Intel Xeon).", "Together these used 11 vCPU-hours."]}}